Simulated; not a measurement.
{"formula": "NiCuZn2", "space_group": "P4/mmm", "property": "Bader charges", "method": {"name": "r²SCAN, with Bader's analysis of the density", "program": "our DFT code", "known_error": "In our tests on over 100 crystals, our DFT code's and VASP's mean charges of an element differed by 0.01 e in the median, and by about 0.3 e at most, in perchlorates, where our DFT code's match a calculation with all the electrons."}, "notes": ["A Bader charge is not an oxidation state: in a salt it's usually smaller, and in an alloy it also counts how the atoms share the space.", "Our own script averages the atoms' charges, and gives any maximum of the density on a bond between two like atoms of a non-metal or metalloid to those atoms.", "Electrons between the atoms, as in an electride, count as an atom's unless the density has a maximum there."], "structure": {"cell": {"a": 3.779, "c": 3.358}, "sites": [["Ni", "1a", 0, 0, 0], ["Cu", "1c", 0.5, 0.5, 0], ["Zn", "2e", 0, 0.5, 0.5]], "relaxed_in": "r²SCAN", "starting_structure": "a calculated one from the Alexandria database"}, "values": {"mean_charges_e": {"Ni": -0.24, "Cu": -0.14, "Zn": 0.19}, "mean_basin_volumes_Å3": {"Ni": 12.4, "Cu": 12.1, "Zn": 11.7}}, "ground_state": {"method": "r²SCAN", "program": "our DFT code", "energy_above_hull_meV_per_atom": 10, "magnetic_order": "none"}, "notes_on_the_results": {"notes": ["The remaining notes are on the crystal's structure and ground state.", "The crystal's relaxation began in space group Pmm2 with 4 atoms in the primitive cell, and ended within 0.03 Å of the higher symmetry of space group P4/mmm."]}, "run_times": {"this_property": ["Our DFT code, r²SCAN single point with Bader charges (4 atoms, 4,212 k-points): 42 s on 4 vCPUs (Intel Xeon)."]}}